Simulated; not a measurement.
{"formula": "Cu2In2TeS3", "space_group": "C2", "property": "point defect", "of": {"defect": "F on S's site", "site": ["S", "4c", 0.2498, 0.7282, 0.7255]}, "method": {"name": "r²SCAN supercell at one k-point, searched from several starting structures in PBEsol, corrected for its size, and set against HSE06's band edges", "program": "VASP 6.6.1, with our DFT code for the band edges and the permittivity, and pydefect 0.10.1 for the correction"}, "notes": ["F₂ is taken as no richer than at 1000 K and 1 bar, and all else is at 0 K.", "The remaining notes are on the crystal's structure and ground state.", "r²SCAN puts Cu's and Ag's filled d levels too high, so such a compound's gap is typically 0.6 to 1.1 eV too narrow, and can close."], "caution": "Some of these results are doubtful; see the notes after them.", "values": {"host_band_gap_eV": 1.04, "stable_charges": [1, -1], "further_charges_may_be_stable": true, "transition_levels": [{"charges": "+1/-1", "above_valence_band_eV": 0.94, "below_conduction_band_eV": 0.1}], "formation_energy_with_fermi_level_at_valence_band_top_eV": {"+1": 0.33, "-1": 2.22}, "formation_energy_with_fermi_level_in_mid_gap_eV": 0.85, "growth_for_these_energies": {"favours_the_defect": "most", "chemical_potentials_from_elements_at_0_K_eV": {"F": -3.59, "S": -1.05}, "in_equilibrium_with": ["the phases into which the crystal would decompose, in its place", "elemental Cu", "solid CuInS₂ from the Materials Project", "solid CuInTe₂ from the Materials Project", "solid InF₃ from the Materials Project", "solid InTe (structure by analogy)"]}}, "structure": {"cell": {"a": 12.778, "b": 5.715, "c": 5.678, "beta": 116.22}, "sites": [["Cu", "4c", 0.1382, 0, 0.415], ["In", "4c", 0.1297, 0.4597, 0.8648], ["Te", "2a", 0, 0.7695, 0], ["S", "2b", 0, 0.1974, 0.5], ["S", "4c", 0.2498, 0.7282, 0.7255]], "relaxed_in": "r²SCAN", "starting_structure": "a calculated one from the Open Quantum Materials Database"}, "ground_state": {"method": "r²SCAN", "program": "our DFT code", "energy_above_hull_meV_per_atom": 29, "magnetic_order": "none"}, "notes_on_the_results": {"notes": ["Charges from +1 to −1 were calculated, in a supercell of 48 atoms whose images lie 10.7 Å apart. There, at one mean-value k-point, away from Γ, VASP relaxed twelve defect structures with PBEsol, and then, with r²SCAN, the best at each charge that the defect held. A relaxation stops, often at its first step in the second functional, once it is predicted to gain under 4 meV more in the first or 8 meV in the second, and that gain is counted. One that runs out of steps may have up to 50 meV left. The size correction (after Kumagai and Oba) uses a static permittivity of 11.4 to 12.5 by axis, from our DFT code's perturbation theory with r²SCAN. That functional gives this crystal a direct gap of only 0.34 eV, so the permittivity is a rough one, from a coarse k-mesh that avoids the points of high symmetry. Of two sites it is on the one that is lowest at a charge of +1, by 0.05 eV in PBEsol. Its other charges were started only there, and on another site its levels may differ.", "Aligned by the mean electrostatic potential, HSE06's valence-band top lies 0.59 eV below r²SCAN's, and its conduction-band bottom 0.10 eV above r²SCAN's, whose gap is 0.35 eV with the supercell's settings. These values leave out spin–orbit coupling, which narrows the ground state's gap by 0.02 eV. Unless it is said below, a deep level stays put while those edges move, so its depth changes by that edge's shift.", "The level (+1/−1) takes more than one electron at once, but there the charge 0 lies 0.09 eV higher by a hydrogen-like estimate, so near that a negative U isn't shown.", "At a charge of +1, it has 2 In at 2.15 to 2.19 Å, where S had 2 Cu at 2.32 Å and 2 In at 2.53 Å (of which 2 Cu are now 3.65 to 3.68 Å away), and lies 1.0 Å off the site, and 2 Cu atoms have moved 0.7 Å away from the defect's site. At a charge of −1, it has 1 Cu at 2.14 Å and 1 In at 2.19 Å, where S had 2 Cu at 2.32 Å and 2 In at 2.53 Å (of which 1 Cu is now 2.82 Å away and 1 In is now 3.14 Å away), and lies 1.0 Å off the site.", "These energies put the crystal 29 meV per atom above its competing phases of other formulas, which is within the functional's error, so it is taken as level with them, which narrows the chemical potentials' range or fixes them.", "The level (+1/−1) lies so near the conduction-band bottom that the charge −1 may not be stable. Only the nearest neighbours are listed, so longer bonds may be left out."], "on_the_method": {"known_error": "Twenty donors' levels were 0.15 eV from measured ones on average, but the seven deeper than 0.1 eV were 0.4 off and the worst 1.4; formation energies were 0.5 eV off for Schottky and Frenkel pairs, nearly all in halides, and a like calculation of neutral oxygen vacancies was 0.8 eV off."}}, "run_times": {"this_property": ["Our DFT code, r²SCAN single point (8 atoms, 48 k-points): 7 s on 4 vCPUs (Intel Xeon 6975P-C).", "Our DFT code, HSE06 single point (8 atoms, 75 k-points): 71 s on 16 vCPUs (AMD EPYC).", "Our DFT code, r²SCAN single point with band energies (8 atoms, 5×5×5 k-mesh, bands at 4 k-points): 12 s on 4 vCPUs (AMD EPYC).", "Our DFT code, r²SCAN DFPT permittivity and Born charges with their ground state (8 atoms, 48 k-points): 5.6 min on 4 vCPUs (Intel Xeon 6975P-C).", "Our DFT code, r²SCAN DFPT Γ-point phonons with their ground state (8 atoms, 48 k-points): 58 min on 4 vCPUs (Intel Xeon 6975P-C).", "pydefect, finite-size charge corrections, 13 runs: 2 to 3 s each on 4 vCPUs (Intel Xeon), summing to 31 s.", "Its runs, timed or not, include those on the perfect crystal, and any on an element, but not those behind its hull of competing phases."]}}